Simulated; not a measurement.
{"formula": "V6FeAl", "space_group": "Pm-3", "property": "magnetic ordering temperature, exchange couplings and magnons", "method": {"name": "r²SCAN linear response, with a classical Monte Carlo", "program": "The DFT code and UppASD 6.0.2"}, "notes": ["The spins are turned slightly, with all the electrons free to relax, and the energy is mapped on E = −Σ J e·e over pairs of unit vectors, so a positive J favours parallel spins.", "The Curie–Weiss temperature is much rougher than an ordering temperature, and can have the wrong sign where couplings compete.", "A coupling's neighbours are the number of such pairs that an atom of its first site has, on average.", "The remaining notes are on the crystal's structure and ground state.", "r²SCAN puts the magnetic metals Cr, Fe and Co too low in energy beside many of their compounds, so one that has been made can seem unstable, most of all where that element is among its competing phases.", "r²SCAN can give a metal moments that are too large, or that the real one lacks, and can choose the wrong order."], "caution": "Some of these results are doubtful; see the notes after them.", "values": {"curie_temperature_K": 119, "mean_field_temperature_K": 343, "curie_weiss_temperature_K": -805, "model_keeps_the_order": true, "magnon_bandwidth_meV": 217, "spin_wave_stiffness_meV_Å2": 1840, "exchange_stiffness_pJ_per_m": 4.6, "mean_spins_with_what_they_induce_μB": {"V": 0.35, "Fe": 1.46}, "chief_couplings": [{"pair": "V–V", "distance_Å": 2.29, "neighbours": 1, "spins": "parallel", "J_meV": -3.5}, {"pair": "V–V", "distance_Å": 2.43, "neighbours": 1, "spins": "parallel", "J_meV": -8.2}, {"pair": "V–V", "distance_Å": 2.88, "neighbours": 8, "spins": "parallel", "J_meV": -2.0}, {"pair": "V–Fe", "distance_Å": 2.62, "neighbours": 2, "spins": "opposed", "J_meV": -14.3}, {"pair": "V–Fe", "distance_Å": 4.27, "neighbours": 2, "spins": "opposed", "J_meV": -7.5}, {"pair": "V–Fe", "distance_Å": 5.39, "neighbours": 4, "spins": "opposed", "J_meV": -1.1}, {"pair": "Fe–Fe", "distance_Å": 4.71, "neighbours": 6, "spins": "parallel", "J_meV": -17.2}, {"pair": "Fe–Fe", "distance_Å": 6.66, "neighbours": 12, "spins": "parallel", "J_meV": -1.4}]}, "structure": {"cell": {"a": 4.71}, "sites": [["V", "6f", 0.2426, 0, 0.5], ["Fe", "1a", 0, 0, 0], ["Al", "1b", 0.5, 0.5, 0.5]], "relaxed_in": "r²SCAN", "starting_structure": "a calculated one from the Open Quantum Materials Database"}, "ground_state": {"method": "r²SCAN", "program": "dft", "energy_above_hull_meV_per_atom": 49, "magnetic_order": "ferrimagnetic"}, "notes_on_the_results": {"notes": ["In this calculation it is a metal.", "All of one atom's couplings add up to: V +22.3, Fe +164 meV. In such a sum each counts as positive where it favours this order. The model fades them out between 12 and 24 Å, and each sum is of the faded ones, though the chief couplings are given whole. In the model, parallel spins lie 84 meV per spin above this order, with the structure held.", "In the model this order is stable against every small turn, so no spiral, canting or other order lies lower.", "Pairs with the small moments of V carry 88% of the couplings. Such moments change their size as they turn, which the model leaves out, so the temperatures are rough. Couplings that oppose this order cancel 57% of those that favour it. The Monte Carlo's figure is sensitive to errors in that share. In a ferrimagnet the Curie–Weiss temperature describes only the susceptibility far above the transition, and says little about the transition itself.", "The magnons are from linear spin-wave theory without anisotropy. The higher magnons would be broadened by the electrons' spin flips.", "The response is on a k-mesh of 864 points, with a smearing of 0.1 eV.", "A metal's distant couplings converge slowly. In our test on 142 metals of up to 16 atoms, by the force theorem, a k-mesh 1.5 times as fine, with the couplings faded out by 36 Å, changed the mean-field temperature by a median 1%. It changed those stiffnesses and magnon speeds that we would give as values by a median 3%, and one in ten by over 14%, and it reversed the order's stability against small turns in 9 of the metals."]}, "run_times": {"this_property": ["r²SCAN single point (8 atoms, 128 k-points, spin-polarised, light settings): 7 s on 4 vCPUs (AMD EPYC).", "r²SCAN single point with exchange couplings (8 atoms, 864 k-points, spin-polarised): 18 min on 8 vCPUs (Intel Xeon).", "UppASD, classical Heisenberg Monte Carlo temperature scan with the model's ground state and spin waves (7 spins and 13,625 couplings per cell, supercells of some thousands of spins): 14 min on 4 vCPUs (AMD EPYC).", "Together these used 3.4 vCPU-hours."]}}